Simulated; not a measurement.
{"formula": "BaAg3In3", "space_group": "Pmmn", "property": "Bader charges", "method": {"name": "r²SCAN, with Bader's analysis of the density", "program": "our DFT code", "known_error": "In our tests on over 100 crystals, our DFT code's and VASP's mean charges of an element differed by 0.01 e in the median, and by about 0.3 e at most, in perchlorates, where our DFT code's match a calculation with all the electrons."}, "notes": ["Sites are numbered by element in the order of the structure's list, and are given only where an element's atoms differ by 0.05 e or more.", "A Bader charge is not an oxidation state: in a salt it's usually smaller, and in an alloy it also counts how the atoms share the space.", "Our own script averages the atoms' charges, and gives any maximum of the density on a bond between two like atoms of a non-metal or metalloid to those atoms.", "Electrons between the atoms, as in an electride, count as an atom's unless the density has a maximum there."], "structure": {"origin_choice": 2, "cell": {"a": 4.748, "b": 7.828, "c": 9.287}, "sites": [["Ba", "2a", 0.25, 0.25, 0.2412], ["Ag", "2b", 0.25, 0.75, 0.4426], ["Ag", "4e", 0.25, 0.0333, 0.9177], ["In", "2b", 0.25, 0.75, 0.1272], ["In", "4e", 0.25, 0.0558, 0.6148]], "relaxed_in": "r²SCAN", "starting_structure": "a calculated one, made by putting other elements into a structure from the Materials Project or the Crystallography Open Database and relaxing it with the learned potential PET-OMat"}, "values": {"mean_charges_e": {"Ba": 1.26, "Ag": -0.51, "In": 0.09}, "charges_of_unlike_sites_e": {"Ag1": -0.61, "Ag2": -0.47, "In1": 0.26, "In2": 0.01}, "mean_basin_volumes_Å3": {"Ba": 27.6, "Ag": 23.8, "In": 24.6}}, "ground_state": {"method": "r²SCAN", "program": "our DFT code", "energy_above_hull_meV_per_atom": 26, "magnetic_order": "none"}, "run_times": {"this_property": ["Our DFT code, r²SCAN single point with Bader charges (14 atoms, 270 k-points): 19 s on 16 vCPUs (AMD EPYC)."]}}